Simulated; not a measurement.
{"formula": "Fe9O10", "space_group": "P-1", "property": "phonon spectrum", "method": {"name": "harmonic phonons by finite displacements in r²SCAN+U", "program": "The DFT code for the forces and phonopy 4.13 for the interpolation, with our own scripts for the force constants and sums", "known_error": "In our tests of r²SCAN on magnetic insulators, mostly with a U, the highest optical frequency at Γ, without any longitudinal shift, was typically 1% from the measured one and at worst 35% (17 crystals), and the entropy, which lacks the spins' part, up to 22% too low (4)."}, "notes": ["The force constants are from frozen waves at 8 distinct wavevectors, on a superlattice that is at least 10 Å across.", "The LO–TO splitting is from Born charges and ε∞ found by perturbation theory with PBEsol+U, on the crystal as relaxed in PBEsol+U, with a U of 3.5 eV on Fe, so the longitudinal modes and the highest frequency are less sure than the rest.", "The optical frequencies at Γ are without the shift of the longitudinal modes.", "The sums over the modes are given whether or not the crystal survives to each temperature, and leave out anharmonicity, thermal expansion and the spins' part.", "The forces are those of its calculated ferrimagnetic order at 0 K.", "An instability between the calculated wavevectors could be missed, as could a weak one to a uniform strain.", "The Debye temperature is that of a Debye spectrum with the same mean frequency, and can lie far from the usual one, which rests on the sound waves.", "The dispersion's lines are in the reciprocal axes of the conventional cell, and run from Γ up to the wave that doubles the primitive cell. A point with * is interpolated, which is least sure for the lowest branches, and can make a real mode imaginary. At ζ = 0 the longitudinal modes have their shift for that direction.", "Wavevectors q are in the reciprocal axes of the conventional cell.", "The remaining notes are on the crystal's structure and ground state.", "In our tests on oxides, the gap in r²SCAN with a U missed measured ones by 0.5 eV on average, and was about as often too wide as too narrow.", "r²SCAN+U can choose the wrong magnetic order, or give one to a crystal that really has none."], "caution": "The crystal's structure or ground state is in some doubt; see the notes after the results.", "structure": {"cell": {"a": 5.263, "b": 6.1, "c": 6.821, "alpha": 103.55, "beta": 97.33, "gamma": 107.57}, "sites": [["Fe", "1a", 0, 0, 0], ["Fe", "2i", 0.1928, 0.8909, 0.3869], ["Fe", "2i", 0.2004, 0.4022, 0.3845], ["Fe", "2i", 0.3705, 0.7906, 0.8011], ["Fe", "2i", 0.4134, 0.3057, 0.8039], ["O", "2i", 0.1101, 0.9481, 0.7036], ["O", "2i", 0.1197, 0.4406, 0.6797], ["O", "2i", 0.3197, 0.329, 0.1122], ["O", "2i", 0.3304, 0.8656, 0.0975], ["O", "2i", 0.4992, 0.2341, 0.4827]], "relaxed_in": "r²SCAN+U (U = 2.5 eV on Fe)", "starting_structure": "a calculated one from the Materials Project"}, "values": {"has_imaginary_modes": false, "highest_frequency_cm-1": 573, "optical_frequencies_at_gamma_cm-1": [119, 122, 130, 134, 147, 163, 167, 170, 174, 178, 179, 182, 182, 191, 195, 201, 220, 236, 243, 259, 270, 276, 285, 289, 297, 298, 301, 304, 315, 326, 336, 341, 343, 352, 354, 366, 370, 376, 389, 401, 409, 413, 425, 435, 440, 447, 458, 473, 489, 497, 510, 521, 525, 547], "highest_longitudinal_frequency_at_gamma_cm-1": 558, "frequencies_at_zone_boundary_cm-1": {"q = (0, 0, 1/2)": [77, 80, 91, 94, 126, 131, 138, 153, 154, 163, 163, 170, 170, 178, 179, 180, 192, 198, 198, 210, 215, 254, 268, 272, 275, 280, 291, 295, 301, 310, 319, 324, 327, 331, 347, 350, 354, 367, 370, 372, 390, 394, 397, 407, 411, 427, 434, 445, 464, 482, 487, 503, 520, 522, 530, 537, 562], "q = (0, 1/2, 0)": [81, 90, 107, 108, 131, 135, 138, 147, 158, 168, 170, 171, 180, 180, 190, 196, 199, 206, 209, 217, 223, 242, 244, 254, 271, 279, 280, 291, 302, 305, 308, 316, 332, 334, 335, 350, 357, 364, 366, 388, 397, 404, 409, 410, 415, 434, 441, 445, 461, 476, 491, 500, 506, 527, 533, 538, 555], "q = (0, 1/2, 1/2)": [90, 98, 118, 118, 122, 132, 147, 154, 154, 157, 162, 175, 177, 181, 188, 201, 204, 206, 211, 233, 234, 238, 243, 254, 260, 270, 275, 281, 292, 299, 301, 312, 313, 325, 345, 355, 362, 364, 372, 380, 391, 403, 405, 413, 424, 426, 444, 454, 458, 474, 478, 488, 509, 524, 526, 566, 573], "q = (1/2, 1/2, 0)": [92, 108, 114, 119, 129, 130, 144, 146, 147, 156, 163, 168, 172, 180, 185, 188, 193, 205, 207, 215, 238, 250, 261, 267, 269, 274, 283, 302, 308, 309, 322, 322, 335, 339, 346, 356, 361, 366, 371, 371, 392, 400, 406, 409, 415, 421, 443, 452, 469, 477, 484, 491, 511, 513, 520, 529, 533], "q = (1/2, 0, 0)": [98, 106, 107, 118, 123, 127, 134, 141, 156, 156, 159, 166, 174, 178, 181, 182, 188, 195, 204, 213, 226, 236, 247, 273, 274, 280, 282, 297, 301, 316, 320, 329, 330, 334, 338, 340, 346, 348, 350, 383, 391, 398, 407, 412, 420, 424, 426, 447, 469, 473, 492, 510, 522, 525, 528, 531, 543], "q = (1/2, 0, 1/2)": [102, 108, 116, 123, 128, 131, 136, 145, 153, 156, 161, 167, 168, 175, 179, 180, 199, 203, 209, 213, 227, 235, 246, 263, 264, 277, 278, 300, 303, 309, 315, 316, 319, 330, 336, 345, 346, 351, 366, 374, 381, 388, 407, 418, 424, 427, 440, 459, 464, 476, 479, 514, 516, 523, 534, 536, 550], "q = (1/2, 1/2, 1/2)": [106, 106, 120, 128, 129, 136, 137, 144, 153, 157, 158, 167, 169, 176, 180, 183, 203, 218, 220, 226, 241, 247, 254, 259, 260, 267, 285, 291, 296, 306, 319, 327, 338, 338, 340, 352, 356, 364, 370, 379, 379, 403, 404, 409, 410, 434, 439, 466, 472, 473, 482, 492, 510, 518, 520, 532, 544]}, "dispersion_cm-1": {"(ζ, 0, 0)": {"ζ = 0": [0, 0, 0, 119, 122, 130, 134, 147, 163, 167, 170, 174, 178, 179, 182, 182, 191, 195, 201, 220, 236, 243, 259, 272, 275, 285, 291, 298, 298, 301, 314, 315, 330, 337, 341, 352, 355, 366, 370, 376, 389, 400, 409, 413, 423, 435, 440, 447, 458, 464, 489, 492, 510, 520, 521, 525, 547], "ζ = 1/4*": [56, 60, 103, 120, 124, 127, 131, 146, 150, 163, 167, 171, 172, 176, 177, 184, 188, 195, 206, 215, 227, 242, 263, 267, 280, 283, 285, 298, 303, 309, 316, 321, 329, 330, 339, 345, 354, 360, 369, 374, 385, 393, 413, 417, 421, 425, 439, 448, 459, 471, 482, 503, 519, 522, 526, 533, 540], "ζ = 1/2": [98, 106, 107, 118, 123, 127, 134, 141, 156, 156, 159, 166, 174, 178, 181, 182, 188, 195, 204, 213, 226, 236, 247, 273, 274, 280, 282, 297, 301, 316, 320, 329, 330, 334, 338, 340, 346, 348, 350, 383, 391, 398, 407, 412, 420, 424, 426, 447, 469, 473, 492, 510, 522, 525, 528, 531, 543]}, "(0, ζ, 0)": {"ζ = 0": [0, 0, 0, 119, 122, 130, 134, 147, 163, 167, 171, 174, 178, 180, 182, 182, 191, 196, 201, 220, 236, 244, 259, 270, 275, 285, 296, 298, 298, 301, 315, 321, 332, 338, 341, 345, 352, 355, 366, 376, 388, 392, 409, 413, 424, 435, 440, 447, 458, 472, 489, 496, 508, 521, 525, 546, 547], "ζ = 1/4*": [48, 52, 105, 115, 129, 131, 135, 144, 153, 163, 168, 171, 177, 179, 183, 191, 192, 198, 206, 223, 234, 247, 250, 266, 275, 283, 288, 293, 296, 306, 313, 317, 328, 337, 338, 345, 351, 364, 369, 381, 390, 395, 410, 415, 419, 431, 443, 448, 459, 478, 488, 494, 514, 519, 527, 544, 552], "ζ = 1/2": [81, 90, 107, 108, 131, 135, 138, 147, 158, 168, 170, 171, 180, 180, 190, 196, 199, 206, 209, 217, 223, 242, 244, 254, 271, 279, 280, 291, 302, 305, 308, 316, 332, 334, 335, 350, 357, 364, 366, 388, 397, 404, 409, 410, 415, 434, 441, 445, 461, 476, 491, 500, 506, 527, 533, 538, 555]}, "(0, 0, ζ)": {"ζ = 0": [0, 0, 0, 119, 122, 130, 134, 147, 163, 167, 171, 174, 178, 179, 182, 182, 191, 201, 201, 220, 236, 243, 259, 275, 276, 285, 292, 298, 301, 304, 315, 326, 328, 339, 341, 351, 355, 360, 366, 376, 383, 395, 409, 413, 424, 435, 440, 447, 458, 471, 489, 495, 500, 513, 525, 544, 547], "ζ = 1/4*": [44, 45, 86, 111, 117, 127, 133, 141, 160, 165, 167, 168, 175, 179, 181, 187, 190, 197, 209, 215, 225, 257, 259, 265, 277, 287, 292, 294, 300, 313, 315, 323, 329, 335, 342, 351, 353, 362, 368, 374, 387, 393, 405, 413, 418, 426, 438, 451, 460, 476, 488, 500, 506, 519, 528, 542, 554], "ζ = 1/2": [77, 80, 91, 94, 126, 131, 138, 153, 154, 163, 163, 170, 170, 178, 179, 180, 192, 198, 198, 210, 215, 254, 268, 272, 275, 280, 291, 295, 301, 310, 319, 324, 327, 331, 347, 350, 354, 367, 370, 372, 390, 394, 397, 407, 411, 427, 434, 445, 464, 482, 487, 503, 520, 522, 530, 537, 562]}}, "density_of_states": {"bin_width_cm-1": 40, "percent_of_modes": [0, 1, 5, 11, 13, 7, 7, 10, 11, 8, 8, 6, 6, 6, 0]}, "mean_frequency_cm-1": 302, "mean_frequency_by_element_cm-1": {"Fe": 206, "O": 388}, "debye_temperature_of_the_mean_frequency_K": 579, "widest_gap_cm-1": 0, "zero_point_energy_meV_per_atom": 56.2, "vibrational_free_energy_meV_per_atom": {"50 K": 56, "100 K": 55, "200 K": 46, "298 K": 28, "600 K": -64, "1000 K": -242}, "vibrational_entropy_J_per_K_mol_atoms": {"50 K": 0.9, "100 K": 4.4, "200 K": 13.2, "298 K": 20.8, "600 K": 36.4, "1000 K": 48.8}, "isochoric_heat_capacity_J_per_K_mol_atoms": {"50 K": 2.4, "100 K": 8.5, "200 K": 16.9, "298 K": 20.6, "600 K": 23.7, "1000 K": 24.5}, "isochoric_specific_heat_at_298_K_J_per_g_K": 0.59, "mean_on_site_force_constant_N_per_m": {"Fe": 166, "O": 152}, "rms_displacement_along_one_axis_at_298_K_Å": {"Fe": 0.074, "O": 0.077}, "rms_displacement_along_one_axis_at_0_K_Å": {"Fe": 0.042, "O": 0.055}, "rms_displacement_by_axis_at_298_K_Å": {"Fe": {"a": 0.076, "b": 0.073, "c": 0.073}, "O": {"a": 0.078, "b": 0.076, "c": 0.077}}}, "ground_state": {"method": "r²SCAN+U", "program": "dft", "energy_above_hull_meV_per_atom": 42, "magnetic_order": "ferrimagnetic"}, "notes_on_the_results": {"notes": ["The zone's boundary is listed only where a wave doubles the cell. The softest mode there has 81% of its kinetic energy on Fe and 19% on O, and moves the atoms mostly along b. Fe moves furthest.", "The spectrum has no gap wider than 6 cm⁻¹.", "The remaining notes are on the crystal's structure and ground state.", "The lowest calculated mixture of competing phases rests on the fitted energy of Fe, with which that metal's compounds are usually off by 0.1 eV for each of its atoms, and seldom by over 0.3. Alloys and other metal-rich compounds of Fe are left out in r²SCAN+U, and one of them might lower the mixture."]}, "run_times": {"this_property": ["r²SCAN+U single point, 271 runs (spin-polarised): from 34 s (19 atoms, 128 k-points) to 4.0 min (38 atoms, 64 k-points) on 16 vCPUs, summing to 10 h.", "PBEsol+U single point, 4 runs (19 atoms, spin-polarised): from 17 s (36 k-points, light settings) to 45 s (60 k-points) on 4 vCPUs (AMD EPYC), summing to 2.0 min.", "PBEsol+U single point, 2 runs (19 atoms, spin-polarised): 34 s (210 k-points) and 43 s (256 k-points) on 16 vCPUs (AMD EPYC).", "PBEsol+U search for the lowest filling of the orbitals, 2 runs (19 atoms, 18 k-points, spin-polarised, light settings): 33 to 79 s each on 4 vCPUs (AMD EPYC).", "PBEsol+U relaxation, 2 runs (19 atoms, spin-polarised): 28 s (60 k-points, 7 steps) and 29 s (120 k-points, 2 steps) on 16 vCPUs (AMD EPYC).", "PBEsol+U single point with band energies, 2 runs (19 atoms, 210 k-points, spin-polarised): 27 s (bands at 39 k-points) and 50 s (bands at 366 k-points) on 16 vCPUs (AMD EPYC).", "PBEsol+U DFPT permittivity and Born charges with their ground state (19 atoms, 120 k-points, 144-point k-mesh for the field's response in a reduced basis, spin-polarised): 8.7 min on 16 vCPUs (AMD EPYC).", "phonopy, phonon spectrum and thermal properties from given force constants (19 atoms): 31 s on 4 vCPUs (Intel Xeon).", "phonopy, phonon density of states from given force constants (19 atoms): 12 s on 4 vCPUs (Intel Xeon).", "phonopy, phonon dispersion from given force constants (19 atoms): 1 s on 4 vCPUs (Intel Xeon).", "Together these used 168 vCPU-hours."]}}